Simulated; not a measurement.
{"formula": "AgMgScF6", "space_group": "P-31c", "property": "electric field gradients and quadrupole couplings", "method": {"name": "r²SCAN", "program": "dft", "known_error": "In our tests on 74 crystals, 83 quadrupole couplings of various elements lay typically 10% from the measured ones, and within 25% four times in five, though small ones can be far off."}, "notes": ["The gradients are for atoms at rest. Vzz is the tensor's principal value of largest size. A coupling is the size of eQVzz/h, for the isotope's tabulated quadrupole moment Q (Stone, IAEA, INDC(NDS)-0833, 2021).", "The remaining notes are on the crystal's structure and ground state.", "r²SCAN puts Cu's and Ag's filled d levels too high, so such a compound's gap is typically 1 to 2 eV too narrow, and can close."], "values": {"sites": {"Ag": {"Vzz_1e21_V_per_m2": 0.23, "asymmetry": 0.0}, "Mg": {"Vzz_1e21_V_per_m2": 0.46, "asymmetry": 0.0, "isotope": "25Mg", "quadrupole_coupling_size_MHz": 2.21, "highest_NQR_line_MHz": 0.662}, "Sc": {"Vzz_1e21_V_per_m2": 2.33, "asymmetry": 0.0, "Vzz_axis": "along c", "isotope": "45Sc", "quadrupole_coupling_size_MHz": 12.4, "highest_NQR_line_MHz": 2.66}, "F": {"Vzz_1e21_V_per_m2": -3.33, "asymmetry": 0.19}}}, "structure": {"cell": {"a": 5.403, "c": 9.994}, "sites": [["Ag", "2b", 0, 0, 0], ["Mg", "2c", "1/3", "2/3", 0.25], ["Sc", "2d", "2/3", "1/3", 0.25], ["F", "12i", 0.0044, 0.3758, 0.1436]], "relaxed_in": "r²SCAN", "starting_structure": "a calculated one from the Alexandria database"}, "ground_state": {"method": "r²SCAN", "program": "dft", "energy_above_hull_meV_per_atom": 52, "magnetic_order": "none"}, "run_times": {"this_property": ["r²SCAN single point with electric field gradients (18 atoms, 196 k-points): 16 s on 4 vCPUs (AMD EPYC)."]}}